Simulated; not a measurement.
{"formula": "K3TcO3", "space_group": "Cmcm", "property": "effective masses", "method": {"name": "r²SCAN without spin–orbit coupling or phonons, as the bare bands' conductivity masses, averaged over each edge's carriers at 300 K", "program": "The DFT code and BoltzTraP2 26.3.1"}, "notes": ["A carrier's mass is the harmonic mean over directions.", "The distance to the next band is the least at one k-point, among the states within 0.1 eV of the edge.", "The moments are held in their order, which a real crystal may have lost at 300 K. Another order, even of nearly the same energy, can halve or double a heavy mass.", "Values are capped at 50 mₑ. A heavier mass is only rough, and the interpolation's noise can make it far too light.", "Coordinates of k are in the reciprocal axes of the conventional cell.", "The remaining notes are on the crystal's structure and ground state.", "r²SCAN can choose the wrong magnetic order, or give one to a crystal that really has none."], "caution": "Some of these results are doubtful; see the notes after them.", "structure": {"cell": {"a": 9.07, "b": 11.252, "c": 5.582}, "sites": [["K", "4c", 0, 0.1062, 0.25], ["K", "8g", 0.2033, 0.3882, 0.25], ["Tc", "4c", 0, 0.7027, 0.25], ["O", "4c", 0, 0.8662, 0.25], ["O", "8g", 0.1784, 0.6263, 0.25]], "relaxed_in": "r²SCAN", "starting_structure": "a calculated one from the Alexandria database"}, "values": {"electron_mass_mₑ": 17, "electron_masses_by_direction_mₑ": {"along b": 11, "along c": 22, "along a": 24}, "electron_density_of_states_mass_mₑ": 9.4, "effective_density_of_conduction_states_at_300_K_per_cm3": 7.3e+20, "conduction_bottom_at": "zone-boundary point k = (0, 1, 0.5)", "distance_to_the_next_conduction_band_of_its_spin_eV": 0.13, "hole_mass_mₑ": 33, "hole_masses_by_direction_mₑ": {"along c": 14, "along a": "over 50", "along b": "over 50"}, "hole_density_of_states_mass_mₑ": 18, "effective_density_of_valence_states_at_300_K_per_cm3": 1.9e+21, "valence_top_at": "zone-boundary point k = (0.5, 0.5, 0)", "distance_to_the_next_valence_band_of_its_spin_eV": 0.17}, "ground_state": {"method": "r²SCAN", "program": "dft", "energy_above_hull_meV_per_atom": 0, "magnetic_order": "antiferromagnetic"}, "notes_on_the_results": {"notes": ["Holes, whose edge lies at the zone-boundary point k = (0.5, 0.5, 0): 13.9 mₑ along c, 55 along a and 910 along b, with a harmonic mean of 32.9. Their density-of-states mass, with all bands and valleys, is 18.1 mₑ. At the edge's own wavevector, the next band of its spin lies 0.23 eV lower. Among the states within 0.1 eV of the edge, that vertical distance falls to about 0.17 eV.", "The gap of these bands, 1.81 eV, is well under HSE06's, 3.15, so their edges may be other states than the real ones, or have other shapes.", "The remaining notes are on the crystal's structure and ground state.", "The crystal's relaxation began in space group P2_1/m with 14 atoms in the primitive cell, and ended within 0.03 Å of the higher symmetry of space group Cmcm.", "Learned potentials relaxed some other structures of this formula and put them higher, and DFT didn't calculate them, so one may still be lower.", "Without a U, the gap in r²SCAN of a compound with moments on an open d shell can be several times too narrow."], "on_the_method": {"known_error": "We have no test on magnets or on bands as narrow as its electrons' and holes', whose masses depend strongly on the functional, and whose real carriers often hop as small polarons."}}, "run_times": {"this_property": ["r²SCAN single point with band energies, 5 runs (14 atoms, 128 k-points, spin-polarised): from 16 s (bands at 1 k-point) to 1.7 min (bands at 320 k-points) on 16 vCPUs, summing to 3.8 min.", "BoltzTraP2, band interpolation and Boltzmann transport (14 atoms, 12 bands, 104 irreducible k-points): 6 s on 4 vCPUs (Intel Xeon).", "Together these used 61 vCPU-minutes."]}}